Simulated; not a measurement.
{"formula": "Cs2LiEuCl6", "space_group": "Fm-3m", "property": "refractive index and optical absorption", "method": {"name": "r²SCAN+rVV10 by independent particles, moved to HSE06's gap, without excitons, local fields, phonons or spin–orbit coupling", "program": "dft", "known_error": "We have no test on magnets, and in our tests on 54 other crystals with direct gaps over 1.2 eV, it missed the refractive index measured below the gap by 3% on average."}, "notes": ["Spin–orbit coupling, which is left out, splits a partly filled f shell, and may change the gap and this spectrum markedly.", "The onsets share the error of HSE06's gap. We have no test on trivalent europium, whose empty 4f level may set the gap, and in our tests on three chalcogenides of divalent europium, whose gaps start from 4f levels, HSE06 was 1 to 1.5 eV narrower than the measured gap.", "The remaining notes are on the crystal's structure and ground state.", "r²SCAN puts Eu's filled 4f levels too high, which narrows the gap of a compound of divalent Eu or closes it, and its volume can be 5% too small. It also binds trivalent Eu too weakly, by about 0.6 eV for each Eu atom beyond its usual error, in our test against measurement.", "Beside the open 4f shell of trivalent Ce, Eu or Yb, the gap in r²SCAN+rVV10 usually opens at the 4f levels, and was 4 to 8 times too narrow in our tests on five oxides.", "r²SCAN+rVV10 can choose the wrong magnetic order, or give one to a crystal that really has none."], "caution": "Some of these results are doubtful; see the notes after them.", "values": {"refractive_index_at_long_wavelengths": 1.74, "electronic_permittivity": 3.02, "refractive_index_at_589_nm": 1.83, "abbe_number": null, "onset_of_direct_absorption_at_1_per_μm_eV": 2.43, "onset_above_band_gap_eV": 0.1, "onset_of_direct_absorption_at_10_per_μm_eV": 2.61, "direct_absorption_at_589_nm_per_μm": 0, "efficiency_of_an_ideal_solar_cell_0.5_μm_thick_by_direct_absorption_percent": 13.2}, "structure": {"cell": {"a": 10.459}, "sites": [["Cs", "8c", 0.25, 0.25, 0.25], ["Li", "4a", 0, 0, 0], ["Eu", "4b", 0.5, 0.5, 0.5], ["Cl", "24e", 0.2444, 0, 0]], "relaxed_in": "r²SCAN+rVV10", "starting_structure": "a calculated one from the Alexandria database"}, "ground_state": {"method": "r²SCAN+rVV10", "program": "dft", "energy_above_hull_meV_per_atom": 0, "magnetic_order": "ferromagnetic", "kind_of_order_is_decided_in_this_method": false}, "notes_on_the_results": {"notes": ["Every transition is moved up by 1.99 eV, which makes the least direct gap 2.40 eV, as in HSE06. The band gap in HSE06 is 2.33 eV, and without phonons nothing is absorbed between the two.", "The transition across r²SCAN+rVV10's least direct gap, at L, is forbidden or nearly so: its Kane energy 2|p|²/m is under 0.01 eV. No transition at that point up to 3.0 eV higher has a mean Kane energy of 1 eV.", "Some polarisation reaches 1 per μm at 2.42 eV, and at 2.50 eV all of them do, a spread of 0.08 eV.", "Up to 9 eV, the mean ε₂, smoothed by 0.1 eV, has peaks of 1.3 at 2.7 eV and 0.63 at 3.4 eV.", "The mean index rises by 0.2814 from 656 to 486 nm, for an Abbe number of 3.0, which doesn't count, since the crystal absorbs at or near those wavelengths.", "Sunlight (AM1.5G) offers 8.5 mA/cm² above the band gap of 2.33 eV, of which a film 500 nm thick on a mirror, with no reflection at its front, absorbs 7.1 by direct transitions. With only the radiative loss of a perfect absorber with that gap, a film's efficiency would be 13.2%. That is as uncertain as the absorption near the edge.", "The shift exceeds the gap that it corrects, so the strength of the absorption near the edge is uncertain. Where that absorption is strong, the index is uncertain too, even at long wavelengths. In a magnet one shift for all transitions is crude, and those within an ion's own shell, which colour many such crystals, are missing. Its magnetic order, with its orbitals, has less symmetry than the given structure, and so adds to any difference between polarisations. Domains, or warmth, would average that part out. r²SCAN+rVV10 misplaces the f levels of Eu, so the transitions from or to them are unreliable.", "The order of its spins splits polarisations that the given structure makes alike, so the spread of the onsets is unsure, and the birefringence may owe something to that order.", "The remaining notes are on the crystal's structure and ground state.", "Its Eu has a moment of about 6 μB, which marks it as trivalent, or nearly so. The real trivalent ion has no moment in its ground state, since its orbital moment, which is left out here, cancels its spin. r²SCAN+rVV10 also puts its one empty majority-spin 4f level at or just above the Fermi level, which closes any real gap or makes it far too narrow.", "The magnetic order is undecided, since the lowest states are too close to rank with confidence.", "A distortion to a lower symmetry strains the crystal by up to 0.9%, which is averaged out in the structure that is given."]}, "run_times": {"this_property": ["HSE06 single point with band energies (10 atoms, 3×3×3 k-mesh, bands at 4 k-points, spin-polarised): 39 s on 16 vCPUs (Intel Xeon).", "r²SCAN+rVV10 single point with independent-particle optics (10 atoms, 5×5×5 k-mesh, 106 bands, k·p interpolation between the k-points, spin-polarised): 71 s on 4 vCPUs (Intel Xeon).", "r²SCAN+rVV10 single point with independent-particle optics (10 atoms, 5×5×5 k-mesh, 1 k-point for the optics, 26 empty bands, spin-polarised): 68 s on 4 vCPUs (Intel Xeon).", "Together these used 20 vCPU-minutes."]}}